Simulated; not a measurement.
{"formula": "TmAu", "space_group": "Pm-3m", "property": "relaxed structure and ground state", "method": {"name": "vdW-DF2", "program": "VASP 6.6.1", "in_general": "The crystal is relaxed with density functional theory in VASP, a plane-wave PAW code, using vdW-DF2, a nonlocal van der Waals functional, with spin. DFT starts from a learned potential's guess (PET-MAD or PET-OMat) where that lies near the starting structure, and from the starting structure too where the guess goes far. A few collinear magnetic orders are tried wherever a moment survives, and the relaxation keeps the starting symmetry unless such an order lowers it. All this is at 0 K, for perfectly ordered crystals, without zero-point energy, spin–orbit coupling or a Hubbard U. VASP gives the energies, forces and stresses, and our own optimiser moves the atoms and the cell, with the stress corrected for the finite cutoff.", "caveats": ["Holding 4f in the core can leave false steps in formation energy against La and Lu, which keep it in the valence. We haven't measured them in vdW-DF2. A frozen 4f shell overstates the lanthanides' contraction. In our r²SCAN tests against measured cells, insulators' volumes were typically 2% too large with Pr or Nd and 1 to 2% too small with Dy to Tm, against 0.5% too large with Y, La or Lu.", "Our PAW files hold the 4f electrons of Tm in the core, as those of a trivalent ion, so its 4f moments and levels are left out unless a method treats that shell by name."]}, "notes": ["Tm is calculated as trivalent, with its 4f electrons held in the core, so their moment and levels are left out.", "Holding 4f in the core can leave false steps in formation energy against La and Lu, which keep it in the valence. We haven't measured them in vdW-DF2. A frozen 4f shell overstates the lanthanides' contraction. In our r²SCAN tests against measured cells, insulators' volumes were typically 2% too large with Pr or Nd and 1 to 2% too small with Dy to Tm, against 0.5% too large with Y, La or Lu."], "values": {"volume_Å3_per_atom": 24.23, "density_g_per_cm3": 12.54, "formation_energy_eV_per_atom": -0.943, "band_gap_eV": 0.0, "magnetic_order_without_4f_moments": "none"}, "structure": {"cell": {"a": 3.646}, "sites": [["Tm", "1a", 0, 0, 0], ["Au", "1b", 0.5, 0.5, 0.5]], "relaxed_in": "vdW-DF2", "starting_structure": "a measured one from the Crystallography Open Database", "before_relaxation": {"space_group": "Pm-3m", "cell": {"a": 3.52}, "sites": [["Tm", "1a", 0, 0, 0], ["Au", "1b", 0.5, 0.5, 0.5]]}}, "measured": ["Measured at an unlisted temperature: a = 3.520 Å (McMasters et al., Journal of the Less Common Metals, 1971; COD 1510316). The relaxed volume is 11.1% larger."], "notes_on_the_results": {"notes": ["Relaxed TmAu: space group Pm-3m, 2 atoms in the primitive cell, 24.23 Å³ per atom, 12.54 g/cm³", "Neighbours: Tm has 8 Au at 3.16 Å and 6 Tm at 3.65 Å. Au has 8 Tm at 3.16 Å [cube]. The shortest Au–Au distance is 3.65 Å.", "Formation energy: −0.943 eV per atom, from hcp Tm (space group P6_3/mmc) and fcc Au (space group Fm-3m).", "Magnetism: no moments. No lower state came from starting with parallel spins. Tm's 4f moment is left out, since its 4f electrons are held in the core.", "Band gap (vdW-DF2): none, so it is a metal. The density of states at the Fermi level, averaged over about 0.1 eV, is 0.50 per eV per atom."]}, "run_times": {"this_calculation": ["VASP, vdW-DF2 single point, 3 runs (2 atoms, light settings): from 8 s (5×5×5 k-mesh, spin-polarised) to 26 s (864 k-points, spin-polarised) on 16 vCPUs (AMD EPYC), summing to 50 s.", "The learned potential PET-OMat, finite-difference Hessian to precondition DFT's relaxation, 2 runs (2 atoms): 6 to 7 s each on 4 vCPUs (Intel Xeon).", "VASP, vdW-DF2 relaxation, 2 runs (2 atoms, 3 steps): 51 s (11×11×11 k-mesh) and 66 s (2,916 k-points) on 16 vCPUs (AMD EPYC).", "VASP, vdW-DF2 single point with band energies (2 atoms, 11×11×11 k-mesh, bands at 91 k-points): 24 s on 16 vCPUs (Intel Xeon).", "Together these used 52 vCPU-minutes."]}}